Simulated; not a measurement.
{"formula": "Cu2AuCl6", "space_group": "C2/c", "property": "orbital make-up of the electronic states", "method": {"name": "r²SCAN+U+rVV10 (U = 3 eV on Cu), with Löwdin's projections of the states", "program": "our DFT code", "known_error": "In our tests on eleven compounds of Cr to Ni, VASP's U, which acts on other orbitals than our DFT code's, gave the d states 1 to 9 points more of the valence edge, in one made the lowest empty state another band's, and moved the d states' centre up by up to 0.4 eV and the anion's p down by up to 0.6 in the five where those were compared, while another choice of orbitals often changes a share by 10 to 60% of itself."}, "notes": ["Our DFT code projects the states on free atoms' orbitals, made orthogonal by Löwdin's method, and our own script averages over energy, so counts and shares are approximate.", "A shell's centre is the mean energy of the middle 80% of its filled states, over all its element's atoms, and its marks are the means around their 10% and 90% points. Its count includes its share of the bonds, so a formally empty shell has one too.", "Energies are from the Fermi level, and states are counted down to −12 eV, or −17 for Cl 3p. A shell may have gaps between its marks, so its centre is a mean and needn't be a level. Weight in a distant band can pull a mark far out, and the centre too.", "The U lowers the filled states of the shell that it acts on and raises the empty ones, so these figures depend on its size.", "Densities of states are of both spins, and are converged to about 5%, except beside narrow peaks and in dips. Those at the Fermi level are averaged over about 0.1 eV, so beside a steep edge they take in its tail.", "The rest of the states lies in shells that aren't named, such as most elements' outer s, or in no orbital, as between the atoms. Most metals' empty p shells aren't projected on, so their neighbours' counts and shares take in part of that weight.", "These states are calculated without spin–orbit coupling, which would split Au 5d.", "The remaining notes are on the crystal's structure and ground state.", "r²SCAN+U+rVV10 can choose the wrong magnetic order, or give one to a crystal that really has none."], "caution": "The crystal's structure or ground state is in some doubt; see the notes after the results.", "structure": {"cell": {"a": 11.442, "b": 10.142, "c": 7.063, "beta": 90.89}, "sites": [["Cu", "8f", 0.1689, 0.0326, 0.1728], ["Au", "4e", 0, 0.3797, 0.25], ["Cl", "8f", 0.1261, 0.4543, 0.8508], ["Cl", "8f", 0.1272, 0.2218, 0.3676], ["Cl", "8f", 0.1282, 0.1165, 0.8902]], "relaxed_in": "r²SCAN+U+rVV10 (U = 3 eV on Cu)", "starting_structure": "a calculated one from the Alexandria database"}, "values": {"filled_shells": {"Cu 3d": {"electrons_per_atom": 9.6, "centre_eV": -2.88, "lower_mark_eV": -4.5, "upper_mark_eV": -1.2}, "Au 5d": {"electrons_per_atom": 9.1, "centre_eV": -4.68, "lower_mark_eV": -6.7, "upper_mark_eV": -2.2}, "Cl 3p": {"electrons_per_atom": 5.4, "centre_eV": -3.16, "lower_mark_eV": -5.7, "upper_mark_eV": -1.2}}, "states_at_the_fermi_level_per_eV_per_atom": 0.61, "mean_states_per_eV_per_atom_in_ranges_from_the_fermi_level": {"−1.5 to 0 eV": 0.62, "−0.3 to 0 eV": 0.38, "0 to 0.3 eV": 0.36, "0 to 1.5 eV": 0.22}, "shares_at_the_fermi_level_percent": {"Cu 3d": 53, "Cl 3p": 40, "Au 5d": 2, "the rest": 5}, "states_at_the_fermi_level_per_eV_per_atom_of_its_element": {"Cu 3d": 1.45, "Au 5d": 0.12, "Cl 3p": 0.36}}, "ground_state": {"method": "r²SCAN+U+rVV10", "program": "our DFT code", "energy_above_hull_meV_per_atom": 68, "magnetic_order": "ferromagnetic", "kind_of_order_is_decided_in_this_method": false}, "notes_on_the_results": {"notes": ["Within 1.5 eV of the Fermi level the density of states, per eV and atom and averaged over about 0.1 eV, is highest (1.45) at −1.10 eV. Within 1.5 eV of the Fermi level it is lowest (0.000) at the upper end of that range.", "The remaining notes are on the crystal's structure and ground state.", "The magnetic order is undecided, since the lowest states are too close to rank with confidence.", "The electrons with a U may settle in several states, and this is the lowest that a search found in this cell.", "The crystal comes out as a metal with its U, which suits insulators: a U favours moments, and an order of charges or orbitals that would open a gap can be missed."]}, "run_times": {"this_property": ["Our DFT code, r²SCAN+U+rVV10 single point with density of states (18 atoms, 5×5×5 k-mesh, 810-point k-mesh for the density of states, spin-polarised): 7.6 min on 16 vCPUs (Intel Xeon)."]}}